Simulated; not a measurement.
{"formula": "CaIrIn5", "space_group": "P4/mmm", "property": "optical response and colour of a metal", "method": {"name": "r²SCAN", "program": "dft", "known_error": "In our tests on 21 metals, its reflectance near 633 nm missed the measured one by 4 percentage points in the median, but by 19 to 28 in copper, TiN and AuAl₂, and in an earlier test by 38 in VN."}, "notes": ["The spectrum is that of independent particles, without local fields or spin–orbit coupling. The free electrons' damping isn't calculated, but taken as 0.1 eV. The transitions between bands are smeared by 0.1 eV, and their lifetimes, which would smooth peaks and dips, are left out.", "A reflectance is a flat surface's at normal incidence, and the colour is that of its mirror reflection in daylight. They and ε are means over polarisations. The film is free-standing and has that mean ε, and the sunlight is AM1.5G. The sphere is far smaller than the wavelength, and a value for a range is a mean over photon energy.", "The lowest plasmon is taken as the first energy at which ε₁ rises through zero with an ε₂ under 2, or under 5 if that zero is sharp. The strongest peak of energy loss can lie far higher. Over 8 eV ε₁ often grazes zero, so the plasmon can be many eV wide, and another zero could have counted. Its energy hasn't been tested against measurement."], "structure": {"cell": {"a": 4.665, "c": 7.508}, "sites": [["Ca", "1a", 0, 0, 0], ["Ir", "1b", 0, 0, 0.5], ["In", "1c", 0.5, 0.5, 0], ["In", "4i", 0, 0.5, 0.3019]], "relaxed_in": "r²SCAN", "starting_structure": "a calculated one from the Open Quantum Materials Database"}, "values": {"unscreened_plasma_energy_of_free_electrons_eV": 4.92, "least_unscreened_plasma_energy_over_polarisations_eV": 4.8, "polarisation_of_plasmon_and_onset": "none, as they are those of the mean ε", "lowest_plasmon_eV": 12.2, "interband_onset_eV": null, "reflectance_percent": {"450 nm": 62, "550 nm": 61, "633 nm": 64, "650 nm": 64}, "permittivity_at_633_nm": {"ε1": -8.6, "ε2": 22}, "interband_ε2": {"0.5 eV": 33, "0.75 eV": 31, "1 eV": 35, "1.25 eV": 39, "1.5 eV": 36, "2 eV": 21, "3 eV": 10, "5 eV": 5.7}, "plasmonic_quality_−ε1/ε2_at_633_nm": 0.39, "colour_CIELAB": {"L*": 83, "a*": -1, "b*": 1, "C*": 1}, "sunlight_absorbed_by_an_opaque_piece_percent": 36, "daylight_through_a_10_nm_film_percent": 20, "width_of_hyperbolic_range_eV": 0.0, "absorption_of_a_small_sphere_in_water_um2_per_um3": {"400 to 700 nm": 16, "700 to 1350 nm": 4.0}, "mean_interband_ε2_from_800_to_2500_nm": 35}, "ground_state": {"method": "r²SCAN", "program": "dft", "energy_above_hull_meV_per_atom": 0, "magnetic_order": "none"}, "notes_on_the_results": {"notes": ["The free electrons' plasma energy is 4.92 eV (5.0 across c and 4.8 along c). The mean ε₁ first rises through zero at 0.94 eV, but with an ε₂ of 36 that is too damped to count as a plasmon. The lowest zero that is sharp, or has little loss, is the plasmon at 12.20 eV.", "Up to 8 eV, the mean ε₂ of the transitions between bands has a local peak of 39 at 1.2 eV. It is already over 1 at 0.3 eV, the lowest energy that is looked at, so no onset is given. A clear window, in which it stays under 1 just above the plasmon, is looked for only where the plasmon lies under 5 eV.", "The absorption of a small sphere of it in water has no strong, clear peak between 0.5 and 5 eV, but rises to 98 μm² per μm³ by 5 eV. The sphere's plasmon needs ε₁ near −3.5 and a small ε₂.", "From 0.85 eV to 1.45 eV, ε₁ is negative for one polarisation and positive for another. But to count as hyperbolic it has to be larger in size than ε₂ in both, and no such range is 0.05 eV wide. Within that stretch it comes nearest at 0.90 eV, where ε is −5.6 + 38i across c and 4.7 + 30i along c."]}, "run_times": {"this_property": ["r²SCAN single point with independent-particle optics (7 atoms, 384 k-points, 192-point k-mesh for the optics, 105 bands, k·p interpolation between the k-points): 60 s on 4 vCPUs (AMD EPYC)."]}}